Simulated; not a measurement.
{"formula": "TlZnGaCl4", "space_group": "P2_1/m", "property": "orbital make-up of the electronic states", "method": {"name": "r²SCAN+rVV10, with Löwdin's projections of the states", "program": "our DFT code", "known_error": "In our tests on 61 crystals, our DFT code and VASP agreed within 0.05 eV on a centre and 1 point on a share nine times in ten, but another choice of orbitals often changes a share by 10 to 60% of itself, and typically moves a centre by 0.1 eV, or by 0.3 for an early metal's d and 0.7 for a metal's p."}, "notes": ["Our DFT code projects the states on free atoms' orbitals, made orthogonal by Löwdin's method, and our own script averages over energy, so counts and shares are approximate.", "A shell's centre is the mean energy of the middle 80% of its filled states, over all its element's atoms, and its marks are the means around their 10% and 90% points. Its count includes its share of the bonds, so a formally empty shell has one too.", "In our tests against measurement (in arXiv:1505.05245 and arXiv:2007.11150), r²SCAN put the d states of Zn and Cd 1.6 to 3.2 eV too high.", "Energies are from the valence-band top, and states are counted down to −17 eV. A shell may have gaps between its marks, so its centre is a mean and needn't be a level. Weight in a distant band can pull a mark far out, and the centre too.", "The shares of the highest filled and the lowest empty state are means over any states that are degenerate with them. Those within 0.3 eV can differ, since a flatter band nearby can outweigh that state.", "The rest of the states lies in shells that aren't named, such as most elements' outer s, or in no orbital, as between the atoms. Most metals' empty p shells aren't projected on, so their neighbours' counts and shares take in part of that weight.", "These states are calculated without spin–orbit coupling, which would split Tl 6p.", "The remaining notes are on the crystal's structure and ground state.", "Without spin–orbit coupling, the gap in r²SCAN+rVV10 of a halide of Tl or Pb is typically about 10% too narrow."], "caution": "The crystal's structure or ground state is in some doubt; see the notes after the results.", "values": {"filled_shells": {"Tl 6s": {"electrons_per_atom": 2.0, "centre_eV": -3.46, "lower_mark_eV": -5.3, "upper_mark_eV": -1.1}, "Tl 6p": {"electrons_per_atom": 0.7, "centre_eV": null, "lower_mark_eV": null, "upper_mark_eV": -1.6}, "Zn 3d": {"electrons_per_atom": 10.0, "centre_eV": -5.92, "lower_mark_eV": -6.1, "upper_mark_eV": -4.4}, "Ga 4s": {"electrons_per_atom": 1.9, "centre_eV": -2.55, "lower_mark_eV": -5.3, "upper_mark_eV": -0.2}, "Ga 4p": {"electrons_per_atom": 0.9, "centre_eV": null, "lower_mark_eV": null, "upper_mark_eV": -0.8}, "Cl 3p": {"electrons_per_atom": 5.5, "centre_eV": -2.47, "lower_mark_eV": -4.9, "upper_mark_eV": -1.2}}, "shares_within_0.3_eV_of_the_valence_band_top_percent": {"Cl 3p": 48, "Ga 4s": 43, "Ga 4p": 6, "Tl 6s": 1, "Tl 6p": 1, "Zn 3d": 1, "the rest": 1}, "shares_within_0.3_eV_of_the_conduction_band_bottom_percent": {"Ga 4p": 71, "Tl 6p": 13, "Cl 3p": 7, "Ga 4s": 1, "the rest": 9}, "shares_of_the_highest_filled_state_percent": {"Cl 3p": 53, "Ga 4s": 35, "Ga 4p": 6, "Tl 6s": 3, "Tl 6p": 1, "Zn 3d": 1, "the rest": 1}, "shares_of_the_lowest_empty_state_percent": {"Ga 4p": 70, "Tl 6p": 15, "Cl 3p": 5, "the rest": 9}}, "structure": {"cell": {"a": 6.231, "b": 6.891, "c": 9.518, "beta": 114.22}, "sites": [["Tl", "2e", 0.1553, 0.25, 0.4133], ["Zn", "2e", 0.7157, 0.25, 0.7894], ["Ga", "2e", 0.3587, 0.25, 1.0335], ["Cl", "2e", 0.9506, 0.25, 0.6649], ["Cl", "2e", 0.9207, 0.25, 0.0492], ["Cl", "4f", 0.5202, 0.0139, 0.2871]], "relaxed_in": "r²SCAN+rVV10", "starting_structure": "a calculated one from the Alexandria database"}, "ground_state": {"method": "r²SCAN+rVV10", "program": "our DFT code", "energy_above_hull_meV_per_atom": 65, "magnetic_order": "none"}, "notes_on_the_results": {"notes": ["Part of Tl 6p lies far down, among the s bands, which pull its lower mark down to −15.0 eV, and can pull its centre too, which comes out at −5.60 eV, so neither is given as a value.", "Part of Ga 4p lies far down, among the s bands, which pull its lower mark down to −15.0 eV, and can pull its centre too, which comes out at −4.75 eV, so neither is given as a value.", "The remaining notes are on the crystal's structure and ground state.", "The crystal's relaxation moved far from the starting structure."]}, "run_times": {"this_property": ["Our DFT code, r²SCAN+rVV10 single point with density of states (14 atoms, 48 k-points, 504-point k-mesh for the density of states): 46 s on 16 vCPUs (Intel Xeon)."]}}